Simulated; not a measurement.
{"formula": "CaPu3Br8", "space_group": "R-3m", "property": "magnetic ordering temperature, exchange couplings and magnons", "method": {"name": "r²SCAN linear response, with a classical Monte Carlo", "program": "The DFT code and UppASD 6.0.2", "known_error": "Our tests had too few crystals with such spins to give its error, but a weak ferromagnet's temperature can be over ten times too high."}, "notes": ["These values belong to the calculated collinear order, which may well not be the real one, and another order would have others.", "The spins are turned slightly, with all the electrons free to relax, and the energy is mapped on E = −Σ J e·e over pairs of unit vectors, so a positive J favours parallel spins.", "The response is on a k-mesh of 343 points, with 132 empty bands and a smearing of 0.1 eV.", "The Curie–Weiss temperature is much rougher than an ordering temperature, and can have the wrong sign where couplings compete.", "The remaining notes are on the crystal's structure and ground state.", "A partly filled 5f shell has several states in r²SCAN, and a calculation can end in one that is up to 0.1 eV per atom above the lowest, with another gap and another ranking of the magnetic orders. In our tests, r²SCAN's volumes for metals with moments on plutonium ran from 6% too small to 10% too large. In our tests, r²SCAN put plutonium's dihalides, Pu₂Cl₅ and Pu₂Br₅ 50 to 150 meV per atom below mixtures of the metal and the trihalide. That is doubtful, since a study of the phase diagram of Pu and PuCl₃ found no lower chloride (Los Alamos report LADC-5728).", "The ground state's moments on plutonium are the spins alone, without the orbital moments that spin–orbit coupling brings. The real moments on plutonium, and their order, may be quite different, and in many such metals they vanish.", "DFT can miss strong correlation in the 5f bands of plutonium, so the real states at the Fermi level may be quite different.", "Without a U, r²SCAN+rVV10 can turn an insulating oxide or halide with moments into a metal.", "r²SCAN+rVV10 can give a metal moments that are too large, or that the real one lacks, and can choose the wrong order."], "caution": "Some of these results are doubtful; see the notes after them.", "structure": {"cell": {"a": 8.686, "c": 18.488}, "sites": [["Ca", "3a", 0, 0, 0], ["Pu", "9e", 0.5, 0, 0], ["Br", "6c", 0, 0, 0.2461], ["Br", "18h", 0.1611, 0.8389, 0.0858]], "relaxed_in": "r²SCAN+rVV10", "starting_structure": "a calculated one from the Alexandria database"}, "values": {"curie_temperature_K": null}, "ground_state": {"method": "r²SCAN+rVV10", "program": "dft", "energy_above_hull_meV_per_atom": 44, "magnetic_order": "ferromagnetic", "kind_of_order_is_decided_in_this_method": false}, "notes_on_the_results": {"notes": ["Because of the f moments of Pu, none of the figures below is given as a value.", "An oxide or a halide without a gap is often a false metal, whose couplings can be far from the real crystal's.", "In this calculation it is a metal. Its spins are Pu 6.00 μB, with what they induce around them. Spin–orbit coupling is left out, and the functional describes the f moments of Pu badly, so what follows may be far from the truth.", "The chief couplings in meV, each with the first atom's number of such neighbours: Pu–Pu +15.0 (4 at 4.34 Å), +0.20 (4 at 6.65 Å), +0.6 (4 at 8.69 Å), +0.2 (2 at 8.69 Å).", "All of one atom's couplings add up to: Pu +64.8 meV. The model fades them out between 7 and 14 Å, and each sum is of the faded ones, though the chief couplings are given whole.", "In the model this order is stable against every small turn, so no spiral, canting or other order lies lower.", "In a classical Monte Carlo (UppASD) it orders at 144 K, against 251 K in mean field. The Curie–Weiss temperature is +251 K.", "Magnons, by UppASD's linear spin-wave theory without anisotropy: their band is 32 meV wide, and the stiffness D of ħω = Dq² is 57 meV Å², the geometric mean of three principal values that run from 14 to 110. That is an exchange stiffness A of 1.0 pJ/m. The higher magnons would be broadened by the electrons' spin flips.", "The remaining notes are on the crystal's structure and ground state.", "The magnetic order is undecided, since the lowest states are too close to rank with confidence."]}, "run_times": {"this_property": ["r²SCAN single point (12 atoms, 50 k-points, spin-polarised, light settings): 64 s on 4 vCPUs (Intel Xeon).", "r²SCAN single point with exchange couplings (12 atoms, 7×7×7 k-mesh, spin-polarised): 34 min on 16 vCPUs (Intel Xeon).", "UppASD, classical Heisenberg Monte Carlo temperature scan with the model's ground state and spin waves (3 spins and 132 couplings per cell, supercells of some thousands of spins): 39 s on 16 vCPUs (AMD EPYC).", "Together these used 9.4 vCPU-hours."]}}